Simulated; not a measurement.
{"formula": "Ge", "space_group": "P6_3/mmc", "property": "surface energy and work function", "of": {"face": "(1 0 -1 1)", "terminations": ["Ge, with Ge at 0.64 Å beneath it as cut", "Ge, with Ge at 1.41 Å beneath it as cut"]}, "method": {"name": "r²SCAN on a slab", "program": "dft", "known_error": "In our r²SCAN tests, work functions were 0.2 eV too low on average and up to 0.7 (37 faces of 16 crystals), and five elements' mean surface energies within 21% of measurement; compounds' are untested."}, "notes": ["The surface stress is rough: in our test on one face of a metal, it went from 0.8 to 1.9 N/m with the mesh and the thickness.", "The cut breaks 10.1 Ge–Ge (2.45 to 2.47 Å) bonds per nm², for the two new faces together.", "The slab's two sides differ, so its energy and stress are their means, and any pair of numbers is in the order of the terminations.", "The slab is bare and stoichiometric. A learned potential (PET-OMat) chose its cut and starting positions, from which r²SCAN relaxed it, with its middle held. A reconstruction may have been missed, and no other thickness was tried."], "caution": "Some of these results are doubtful; see the notes after them.", "values": {"mean_surface_energy_J_per_m2": 1.22, "work_function_eV": [4.92, 4.45], "mean_tensile_surface_stress_averaged_over_directions_N_per_m": 0.8, "outer_atoms_move_out_from_slab_middle_A": [{"Ge": -0.76}, {"Ge": -0.24}]}, "measured": ["Measured on Ge (Fd-3m): surface energy 1.06 J/m² ({111} implied).", "Measured on Ge (Fd-3m): work function 4.5 eV (contact potential).", "Measured on Ge (Fd-3m): work function 4.78 eV (single crystal, contact potential difference against a gold reference)."], "structure": {"cell": {"a": 3.996, "c": 6.603}, "sites": [["Ge", "4f", "1/3", "2/3", 0.063]], "relaxed_in": "r²SCAN", "starting_structure": "a calculated one from the Materials Project", "slab": {"atoms": 20, "thickness_A": 15.3, "surface_cell": {"a": 4.0, "b": 7.72, "gamma": 75.0}}}, "ground_state": {"method": "r²SCAN", "program": "dft", "energy_above_hull_meV_per_atom": 16, "magnetic_order": "none"}, "notes_on_the_results": {"notes": ["Relaxing moves Ge atoms by up to 1.4 Å, so the values are of a face that has rearranged, and may no longer end as it was cut.", "Another cut of this face gives 1.25 J/m², as the mean of its two sides.", "Another cut of this face gives 1.29 J/m².", "The remaining notes are on the crystal's structure and ground state.", "Another structure of this formula, a measured one (COD 9011999) in space group Fd-3m, lies 15 meV per atom below the crystal.", "In r²SCAN, a gap as narrow as this crystal's is often half the real one, or less."]}, "run_times": {"this_property": ["The learned potential PET-OMat, first guess at the structure, which DFT may not use (4 atoms): 10 s on 4 vCPUs (AMD EPYC).", "The learned potential PET-OMat, screening and relaxations of candidate slabs, 3 runs (at most 112 atoms): from 28 s (1 face) to 4.0 min (12 faces) on 16 vCPUs (AMD EPYC), summing to 5.2 min.", "r²SCAN relaxation in a fixed cell, 4 runs (cell with vacuum): from 26 s (20 atoms, 60 k-points, 7 steps) to 3.3 min (40 atoms, 25 k-points, 12 steps) on 16 vCPUs (AMD EPYC), summing to 5.2 min.", "r²SCAN relaxation in a fixed cell (8 atoms, 100 k-points, cell with vacuum, 4 steps): 12 s on 4 vCPUs (AMD EPYC).", "r²SCAN single point, 5 runs: from 20 s (8 atoms, 1,078 k-points) to 2.1 min (40 atoms, 49 k-points, cell with vacuum) on 16 vCPUs (AMD EPYC), summing to 4.2 min.", "r²SCAN single point, 4 runs: from 9 s (4 atoms, 1,960 k-points) to 42 s (4 atoms, 2,156 k-points) on 4 vCPUs (AMD EPYC), summing to 94 s.", "Together these used 4.0 vCPU-hours.", "These runs were for 5 cuts of its faces together."]}}